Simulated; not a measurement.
{"formula": "Ba7Sc6Al2O19", "space_group": "P6_3/mmc", "property": "Bader charges", "method": {"name": "r²SCAN, with Bader's analysis of the density", "program": "our DFT code", "known_error": "In our tests on over 100 crystals, our DFT code's and VASP's mean charges of an element differed by 0.01 e in the median, and by about 0.3 e at most, in perchlorates, where our DFT code's match a calculation with all the electrons."}, "notes": ["Sites are numbered by element in the order of the structure's list, and are given only where an element's atoms differ by 0.05 e or more.", "A Bader charge is not an oxidation state: in a salt it's usually smaller, and in an alloy it also counts how the atoms share the space.", "Our own script averages the atoms' charges, and gives any maximum of the density on a bond between two like atoms of a non-metal or metalloid to those atoms.", "The remaining notes are on the crystal's structure and ground state.", "The gap in r²SCAN is typically 20 to 30% too narrow, by our tests."], "structure": {"cell": {"a": 5.797, "c": 35.323}, "sites": [["Ba", "2b", 0, 0, 0.25], ["Ba", "4e", 0, 0, 0.0535], ["Ba", "4f", "1/3", "2/3", 0.107], ["Ba", "4f", "1/3", "2/3", 0.6723], ["Sc", "4e", 0, 0, 0.1483], ["Sc", "4f", "1/3", "2/3", 0.0052], ["Sc", "4f", "1/3", "2/3", 0.5787], ["Al", "4f", "1/3", "2/3", 0.2011], ["O", "2c", "1/3", "2/3", 0.25], ["O", "12k", 0.166, 0.332, 0.6123], ["O", "12k", 0.1684, 0.3368, 0.1848], ["O", "12k", 0.4952, 0.9904, 0.5381]], "relaxed_in": "r²SCAN", "starting_structure": "a calculated one from the Materials Project"}, "values": {"mean_charges_e": {"Ba": 1.54, "Sc": 2.06, "Al": 2.55, "O": -1.49}, "charges_of_unlike_sites_e": {"Ba1": 1.61, "Ba2": 1.51, "Ba3": 1.55, "Ba4": 1.53, "Sc1": 2.09, "Sc2": 2.04, "Sc3": 2.05, "O1": -1.72, "O2": -1.41, "O3": -1.59, "O4": -1.43}, "mean_basin_volumes_Å3": {"Ba": 24.3, "Sc": 8.4, "Al": 3.4, "O": 14.9}}, "ground_state": {"method": "r²SCAN", "program": "our DFT code", "energy_above_hull_meV_per_atom": 0, "magnetic_order": "none"}, "run_times": {"this_property": ["Our DFT code, r²SCAN single point with Bader charges (68 atoms, 98 k-points): 56 s on 16 vCPUs (AMD EPYC)."]}}